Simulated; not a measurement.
{"property": "nucleation of a metal on a surface: a small cluster, flat against heaped", "metal": "W", "atoms": 4, "substrate": "bare monoclinic WO₃(001)", "series": ["W clusters on bare monoclinic WO₃(001), by the number of atoms", "Clusters of 4 atoms on bare monoclinic WO₃(001), by the metal", "Clusters of 4 W atoms, by the substrate"], "slab": "The slab was cut from the bulk crystal, with 4 layers of octahedra, of which the lowest 2 are held. Half of the outer W keep their upright O. Its back is bare and relaxed. Its cell has 128 atoms. The crystal's relaxed lattice is up to 2.5% from the measured one (Acta Cryst. B 25, 1420), and the slab's W planes lie 3 to 4% further apart than in that relaxed crystal. A metal can give electrons to this oxide's low empty band. Its energies would then depend more on the cell, the k-mesh and any self-trapping, which weren't tested here.", "method": "Plane-wave PAW DFT, with a dipole correction, a 2×2 k-mesh and 0.03 eV of Gaussian smearing, from which the energies are extrapolated to none. r²SCAN+rVV10 (cutoff 570 eV) chose the structures. PBEsol (510 eV) and rev-vdW-DF2 (510 eV) relaxed those again wherever they give a value, with no wider search. All are on r²SCAN+rVV10's lattice. HSE06+D3(BJ) (510 eV) gives single points on r²SCAN+rVV10's structures. In the DFT code each final energy had a search for lower electronic states with collinear spins, which doesn't try every magnetic order. There is no spin–orbit, zero-point or thermal term, and no vibrations were calculated. The free atom is in each method's lowest state, which needn't be the real atom's.", "search": "The learned potentials PET-MAD-S v1.6.0 and PET-OMat-S v1.0.0 (with D3) and a third one relaxed 562 random, grown and altered starts, some of them as deep as the lone adatom, and any that split or came within 4.3 Å of its periodic image was dropped. r²SCAN+rVV10 at 450 eV on a 1×1 k-mesh shifted off Γ began to relax 36 of their low structures, and went on with 11, of which 4 had the full settings. A potential also chose some of the relaxations' steps, but every structure here ends on DFT's own forces (at most 0.06 eV/Å, or 0.08 in the other relaxed methods).", "definitions": "A cluster is heaped if an atom sits on top of others, or stands over 1.2 Å above one and clearly further from the slab, so an upright one counts. Any other is called flat, and can be tilted, puckered or even three-dimensional. Either may be a saddle. One under which a bond of the slab has parted counts apart, as reacted. Reactions, alloying and defects weren't searched for. But for their difference, the energies are of the lower of flat and heaped, and a positive binding is a gain.", "known_errors": "This method missed our own marks against measurements. In r²SCAN+rVV10, dimers' binding on metals had a median error of 47% (0.09 eV; always guessing the measured median gives 34%), too strong in 6 of 14, with the right sign in 10 of 11 changes over 0.1 eV. Lone atoms' binding, nearly all on metals, had a median error of 26% (0.53 eV; always guessing the measured median gives 15%), too strong in 21 of 26, with the right sign in 48 of 62 changes over 0.1 eV. Whether the flat cluster of six is the lower gave the observed wetting in 50 of 59 pairs, and wrongly said 'wets' in 9 and 'does not wet' in 0, while guessing that metals alone are wetted gets 50. No nitride, silica or passivated face was among these. A search of twice the effort from another seed, on 25 random pairs of this sort, ended over 0.1 eV lower for 8 of 129 structures and as much higher for 1 (by at most 1.2 eV, or 11% of that one's binding against free atoms). It found 6 forms that the first hadn't, and missed 3. With a denser mesh (and a metal one layer thicker) or a wider sheet, the binding per atom of 12 clusters of four against free atoms moved by at most 0.09 eV (2%). Heaped less flat moved by at most 0.11 eV (10% of its mean size), but for one case whose new search missed the lowest heap, by 2.0 eV.", "doubts": ["Some of these results are doubtful; see the notes after them."], "energies_eV": {"heaped less flat, for the whole cluster (positive if flat is lower)": {"r²SCAN+rVV10": 0.33, "PBEsol": 0.42, "rev-vdW-DF2": 0.3, "HSE06+D3(BJ)": 0.22}, "binding per atom, against lone adatoms": {"r²SCAN+rVV10": -0.5, "PBEsol": -0.51, "rev-vdW-DF2": -0.26, "HSE06+D3(BJ)": -0.28}, "binding of the last atom, against a lone adatom": {"r²SCAN+rVV10": -0.43, "PBEsol": -0.7, "rev-vdW-DF2": 0.0}, "energy per atom over the bulk metal": {"r²SCAN+rVV10": 2.33, "PBEsol": 2.12, "rev-vdW-DF2": 2.14}, "binding per atom, against free atoms": {"r²SCAN+rVV10": 6.02, "PBEsol": 7.03, "rev-vdW-DF2": 6.6, "HSE06+D3(BJ)": 5.51}, "binding against two clusters, of 2 and 2 atoms": {"r²SCAN+rVV10": 0.54, "PBEsol": -0.1, "rev-vdW-DF2": 0.31, "HSE06+D3(BJ)": 0.8}}, "agreement_on_the_sign": {"heaped less flat, for the whole cluster (positive if flat is lower)": "all 4 methods agree", "binding per atom, against lone adatoms": "all 4 methods agree"}, "reacted_over_the_lowest_intact_in_r²SCAN+rVV10_eV": -0.63, "structures_in_r²SCAN+rVV10": {"surface_cell_ang": [[10.42, 0.0], [-0.04, 10.42]], "flat": {"shape": "planar", "raised_atoms": 0, "distances_between_neighbours_ang": [2.43, 2.48, 2.54, 2.8, 2.86], "each_atom's_nearest_in_the_slab_ang": ["O 1.95, O 1.97", "O 1.96, O 1.98, O 2.10", "O 1.94, O 1.97", "O 2.01, O 2.06, O 2.07, O 2.24"], "heights_over_the_clean_slab's_highest_atom_but_H_ang": [-0.19, -0.48, 0.09, -0.67], "largest_move_of_a_slab_atom_but_H_ang": 1.37, "bader_charge_e": 4.55, "atoms'_Hirshfeld_moments_muB": [0.0, 0.1, 0.7, 0.1], "moment_of_the_cell_muB": 3.4, "work_function_eV": 4.13, "binding_within_the_cluster_lifted_off_and_frozen_eV": 11.25, "binding_of_that_frozen_cluster_to_the_slab_eV": 12.84, "distance_to_its_periodic_image_ang": 6.8, "atoms_from_its_middle_ang": ["W -1.25 0.47 0.12", "W -0.94 -1.93 -0.17", "W 0.76 1.90 0.40", "W 1.42 -0.44 -0.36"], "nearest_slab_atoms_ang": ["O 0.48 2.94 -1.21", "O -1.40 0.79 -1.79", "O 0.95 -2.44 -0.15", "O -3.00 1.36 0.04", "O 2.55 1.07 0.35", "O -2.11 -1.81 -1.76", "O 1.11 0.15 -2.31", "O -2.51 -3.31 0.04", "O 3.03 -1.62 -1.37", "W 2.22 1.70 -1.68", "W -0.52 -0.84 -2.49", "O 0.49 -2.36 -2.71", "W -3.25 1.86 -1.77", "O 3.76 0.71 -2.10", "W -3.23 -3.50 -1.64", "O 3.22 3.30 -1.23", "W 1.97 -3.31 -1.87", "O -2.07 3.34 -1.49"]}, "heaped": {"shape": "three-dimensional", "raised_atoms": 1, "distances_between_neighbours_ang": [2.39, 2.4, 2.45, 2.48, 2.88, 2.99], "each_atom's_nearest_in_the_slab_ang": ["O 1.97, O 2.04, O 2.26", "O 1.95, O 2.16, O 2.17", "O 1.84", "O 2.02"], "heights_over_the_clean_slab's_highest_atom_but_H_ang": [-0.45, -0.64, 1.07, 0.3], "largest_move_of_a_slab_atom_but_H_ang": 0.72, "bader_charge_e": 3.41, "atoms'_Hirshfeld_moments_muB": [0.0, 0.0, 0.1, 0.0], "moment_of_the_cell_muB": 1.4, "work_function_eV": 3.96, "binding_within_the_cluster_lifted_off_and_frozen_eV": 11.84, "binding_of_that_frozen_cluster_to_the_slab_eV": 11.91, "distance_to_its_periodic_image_ang": 8.2, "atoms_from_its_middle_ang": ["W -1.08 1.01 -0.52", "W 0.83 -1.14 -0.71", "W -0.95 -0.90 1.00", "W 1.19 1.03 0.23"], "nearest_slab_atoms_ang": ["O -2.02 -1.97 -0.05", "O 2.46 -2.18 -0.43", "O -2.13 2.66 -0.30", "O 2.56 2.38 -0.40", "O -0.89 -0.51 -1.86", "O 1.64 -1.05 -2.71", "O -0.60 2.18 -2.40", "W 0.62 0.67 -2.66", "O -0.45 -3.14 -1.99", "W 3.19 -2.06 -2.17", "W -2.12 3.28 -2.09", "O -3.24 1.68 -2.50", "O 2.09 1.68 -2.83", "O 2.07 -3.65 -2.59"]}, "reacted": {"shape": "three-dimensional", "distances_between_neighbours_ang": [2.4, 2.46, 2.58, 2.7, 2.77, 2.89], "each_atom's_nearest_in_the_slab_ang": ["O 2.06, O 2.10, O 2.33", "O 1.83, O 1.92", "O 2.00, O 2.02, O 2.09", "O 2.00"], "heights_over_the_clean_slab's_highest_atom_but_H_ang": [-0.79, 0.29, -2.04, 0.17], "slab_bonds_parted": {"O–W": 2}, "largest_move_of_a_slab_atom_but_H_ang": 2.78, "bader_charge_e": 4.04, "atoms'_Hirshfeld_moments_muB": [0.0, 0.0, 0.0, 0.0], "moment_of_the_cell_muB": -0.5, "work_function_eV": 4.47, "distance_to_its_periodic_image_ang": 7.9, "atoms_from_its_middle_ang": ["W -1.08 -1.37 -0.20", "W -0.59 1.27 0.88", "W 0.55 0.50 -1.45", "W 1.12 -0.41 0.77"], "nearest_slab_atoms_ang": ["O 0.15 2.86 0.36", "O -2.19 0.27 0.49", "O 2.06 -0.54 -2.24", "O 2.99 0.05 0.23", "O -0.55 2.10 -2.02", "O -0.41 -3.21 -0.82", "O 2.04 1.96 -1.37", "O -2.85 -2.72 -0.88", "W -2.00 0.76 -1.57", "W 0.78 -2.05 -1.91", "W 3.51 0.64 -1.47", "O -3.44 -0.44 -1.81", "W 0.77 3.51 -1.65", "O -1.74 0.54 -3.43", "W -1.92 -4.51 -1.00", "O -3.06 2.35 -1.11", "O 0.22 -2.12 -3.55"]}}, "states_in_HSE06+D3(BJ)": {"flat": {"moment_of_the_cell_muB": 3.0, "work_function_eV": 4.12}, "heaped": {"moment_of_the_cell_muB": 1.5, "work_function_eV": 4.01}, "clean slab": {"band_edges_from_the_vacuum_on_a_2x2_mesh_through_Gamma_eV": [-9.0, -6.79]}, "D3's_part_of_heaped_less_flat_which_can_jump_with_coordination_eV": 0.16}, "lone_adatom": {"binding_against_the_free_atom_eV": {"r²SCAN+rVV10": 6.52, "PBEsol": 7.53, "rev-vdW-DF2": 6.86, "HSE06+D3(BJ)": 5.79}, "in_r²SCAN+rVV10": {"each_atom's_nearest_in_the_slab_ang": ["O 1.94, O 1.95, O 1.96, O 2.02, O 2.02"], "heights_over_the_clean_slab's_highest_atom_but_H_ang": [-1.2], "largest_move_of_a_slab_atom_but_H_ang": 0.62, "bader_charge_e": 2.19, "atoms'_Hirshfeld_moments_muB": [0.8], "moment_of_the_cell_muB": 1.5, "work_function_eV": 5.35}}, "free_atom's_unpaired_electrons": {"r²SCAN+rVV10": 6.0, "PBEsol": 6.0, "rev-vdW-DF2": 6.0, "HSE06+D3(BJ)": 6.0}, "bulk_metal_cohesive_energy_eV": {"r²SCAN+rVV10": 8.35, "PBEsol": 9.14, "rev-vdW-DF2": 8.73}, "clean_slab_in_r²SCAN+rVV10": {"band_edges_from_the_vacuum_on_a_2x2_mesh_through_Gamma_eV": [-8.25, -6.91]}, "other_runs": "Those of the lone adatom, the clean slab and the other references are in this pair's record of two atoms, and each smaller cluster's in its own.", "notes_on_the_results": {"doubts": ["Under the lone adatom, a slab atom over 4.5 Å away moved by 0.5 Å, so its energy may include a change of the surface itself.", "The lone adatom lies 1.2 Å below the slab's highest atom but H, and so in the surface or a hollow of it.", "Under the flat cluster of 3, a slab atom over 4.5 Å away moved by 0.7 Å, so its energy may include a change of the surface itself.", "An atom of the flat cluster of 3 lies 0.9 Å below the slab's highest atom but H, and so in the surface or a hollow of it.", "Under the heaped cluster of 3, a slab atom over 4.5 Å away moved by 0.6 Å, so its energy may include a change of the surface itself.", "An atom of the heaped cluster of 3 lies 1.5 Å below the slab's highest atom but H, and so in the surface or a hollow of it.", "Under the flat cluster, a slab atom over 4.5 Å away moved by 0.5 Å, so its energy may include a change of the surface itself.", "An atom of the flat cluster lies 0.7 Å below the slab's highest atom but H, and so in the surface or a hollow of it.", "An atom of the heaped cluster lies 0.6 Å below the slab's highest atom but H, and so in the surface or a hollow of it.", "The lowest cluster of 2 lies at another depth than this size's, by over 1.5 Å. So a binding that counts from such a one includes a change of place, and can be large and of either sign.", "With 1, 2, 3 and 4 W a reacted structure lies lower in r²SCAN+rVV10, so the intact ones that the energies use are only metastable.", "The program questioned the state or energy of the lone adatom in HSE06+D3(BJ) (dispersion_reference_change), the flat cluster in HSE06+D3(BJ) (dispersion_reference_change, lost_charge_order), the heaped cluster in HSE06+D3(BJ) (dispersion_reference_change, excitonic_instability) and the clean slab in HSE06+D3(BJ) (dispersion_reference_change)."]}, "run_times": ["relaxations with a learned potential, and not DFT, 5 runs (132 atoms): 2 to 33 s each on one shared H100.", "search for a cluster's structures on the learned potential PET-MAD-S v1.6.0 (132 atoms): 2,451 s on 8 vCPUs (AMD EPYC).", "search for a cluster's structures on the learned potential PET-OMat-S v1.0.0 (132 atoms): 1,429 s on 8 vCPUs (AMD EPYC).", "r²SCAN+rVV10 points of a first look at a cluster, in the DFT code, 10 runs (132 atoms): 449 to 2,656 s each on 8 vCPUs (AMD EPYC, AMD EPYC 9755, Intel Xeon).", "r²SCAN+rVV10 points of a first look at a cluster (first steps chosen on PET-MAD-S v1.6.0, corrected to them), in the DFT code, 9 runs (132 atoms): 574 to 1,255 s each on 8 vCPUs (AMD EPYC, AMD EPYC 9755, Intel Xeon).", "r²SCAN+rVV10 points of a first look at a cluster (first steps chosen on PET-OMat-S v1.0.0, corrected to them), in the DFT code, 8 runs (132 atoms): 666 to 2,184 s each on 8 vCPUs (AMD EPYC, AMD EPYC 9755, Intel Xeon).", "r²SCAN+rVV10 points that relax a cluster, in the DFT code, 6 runs (132 atoms): 592 to 1,879 s each on 8 vCPUs (AMD EPYC, Intel Xeon).", "r²SCAN+rVV10 points that relax a cluster (first steps chosen on PET-MAD-S v1.6.0, corrected to them), in the DFT code, 2 runs (132 atoms): 659 to 907 s each on 8 vCPUs (AMD EPYC).", "r²SCAN+rVV10 points that relax a cluster (first steps chosen on PET-OMat-S v1.0.0, corrected to them), in the DFT code (132 atoms): 4,726 s on 8 vCPUs (Intel Xeon).", "r²SCAN+rVV10 points that relax a cluster, with the search for lower states, in the DFT code, 3 runs (132 atoms): 871 to 4,153 s each on 16 vCPUs (AMD EPYC, Intel Xeon).", "r²SCAN+rVV10 points that relax a cluster, with the search for lower states (first steps chosen on PET-MAD-S v1.6.0, corrected to them), in the DFT code, 2 runs (132 atoms): 1,457 to 1,516 s each on 16 vCPUs (AMD EPYC, Intel Xeon).", "search for a cluster's structures at the lone adatom's depth, on the learned potential PET-MAD-S v1.6.0, 2 runs (132 atoms): 340 to 388 s each on 16 vCPUs (AMD EPYC, Intel Xeon).", "search for a cluster's structures at the lone adatom's depth, on the learned potential PET-OMat-S v1.0.0, 2 runs (132 atoms): 324 to 359 s each on 16 vCPUs (AMD EPYC).", "r²SCAN+rVV10 points of a first look at a cluster (first steps chosen on PET-MAD-S v1.6.0, corrected to them), in the DFT code, 4 runs (132 atoms): 32 to 49 s each on one H100.", "r²SCAN+rVV10 points of a first look at a cluster (first steps chosen on PET-OMat-S v1.0.0, corrected to them), in the DFT code, 4 runs (132 atoms): 27 to 47 s each on one H100.", "r²SCAN+rVV10 points that relax a cluster (first steps chosen on PET-MAD-S v1.6.0, corrected to them), in the DFT code, 2 runs (132 atoms): 44 to 50 s each on one H100.", "PBEsol points that relax a cluster, with the search for lower states, in the DFT code (132 atoms): 1,166 s on 16 vCPUs (Intel Xeon).", "rev-vdW-DF2 points that relax a cluster, with the search for lower states, in the DFT code (132 atoms): 3,627 s on 16 vCPUs (Intel Xeon).", "HSE06+D3(BJ) single point of a cluster on its slab, with the search for lower states, in the DFT code (132 atoms): 4,937 s on 32 vCPUs (AMD EPYC 9755).", "r²SCAN+rVV10 single points of a cluster lifted off its slab, with the search for lower states, in the DFT code, 2 runs (4 atoms): 469 to 958 s each on 8 vCPUs (AMD EPYC 9755).", "PBEsol points that relax a cluster, with the search for lower states (first steps chosen on PET-MAD-S v1.6.0, corrected to them), in the DFT code (132 atoms): 730 s on 16 vCPUs (AMD EPYC).", "rev-vdW-DF2 points that relax a cluster, with the search for lower states (first steps chosen on PET-MAD-S v1.6.0, corrected to them), in the DFT code (132 atoms): 1,195 s on 16 vCPUs (AMD EPYC).", "HSE06+D3(BJ) single point of a cluster on its slab, with the search for lower states, in the DFT code (132 atoms): 97 s on one H100."]}